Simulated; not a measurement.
{"formula": "CaCoC2", "space_group": "Amm2", "property": "altermagnetism and spin splitting", "method": {"name": "r²SCAN", "program": "dft", "known_error": "Its classing of a given order agreed with a second analysis for all 137 antiferromagnets in our tests, so it is as sure as the calculated order and structure."}, "notes": ["The remaining notes are on the crystal's structure and ground state.", "r²SCAN puts the magnetic metals Cr, Fe and Co too low in energy beside many of their compounds, so one that has been made can seem unstable, most of all where that element is among its competing phases.", "r²SCAN can give a metal moments that are too large, or that the real one lacks, and can choose the wrong order."], "caution": "The crystal's structure or ground state is in some doubt; see the notes after the results.", "values": {"is_altermagnet": false, "largest_spin_moment_within_a_sphere_μB": 1.07}, "structure": {"cell": {"a": 3.802, "b": 4.512, "c": 5.86}, "sites": [["Ca", "2a", 0, 0, 0], ["Co", "2b", 0.5, 0, 0.3843], ["C", "4e", 0.5, 0.1496, 0.7015]], "relaxed_in": "r²SCAN", "starting_structure": "a calculated one from the Open Quantum Materials Database"}, "ground_state": {"method": "r²SCAN", "program": "dft", "energy_above_hull_meV_per_atom": 57, "magnetic_order": "antiferromagnetic"}, "notes_on_the_results": {"notes": ["In the calculated order, spins are parallel out to 3.70 Å, and opposed in half of the Co–Co pairs at 3.80 Å and in none at 4.51 Å. The real crystal's pattern can be another.", "It isn't an altermagnet, since a translation takes one spin's atoms to the other's, which makes the two spins' bands the same at every k-point. None of the orders that were searched is one.", "The remaining notes are on the crystal's structure and ground state.", "In its magnetic order, a distortion shifts atoms by up to 0.02 Å, which is averaged out in the structure that is given."]}}